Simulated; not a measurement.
{"formula": "PdCu2", "space_group": "C2/m", "property": "orbital make-up of the electronic states", "method": {"name": "r²SCAN, with Löwdin's projections of the states", "program": "our DFT code", "known_error": "In our tests on 61 crystals, our DFT code and VASP agreed within 0.05 eV on a centre and 1 point on a share nine times in ten, but another choice of orbitals often changes a share by 10 to 60% of itself, and typically moves a centre by 0.1 eV, or by 0.3 for an early metal's d and 0.7 for a metal's p."}, "notes": ["Our DFT code projects the states on free atoms' orbitals, made orthogonal by Löwdin's method, and our own script averages over energy, so counts and shares are approximate.", "A shell's centre is the mean energy of the middle 80% of its filled states, over all its element's atoms, and its marks are the means around their 10% and 90% points. Its count includes its share of the bonds, so a formally empty shell has one too.", "Energies are from the Fermi level, and states are counted down to −12 eV. A shell may have gaps between its marks, so its centre is a mean and needn't be a level. Weight in a distant band can pull a mark far out, and the centre too.", "Densities of states are of both spins, and are converged to about 5%, except beside narrow peaks and in dips. Those at the Fermi level are averaged over about 0.1 eV, so beside a steep edge they take in its tail."], "caution": "Some of these results are doubtful; see the notes after them.", "values": {"filled_shells": {"Pd 4d": {"electrons_per_atom": 9.5, "centre_eV": -2.84, "lower_mark_eV": -4.8, "upper_mark_eV": -0.8}, "Cu 3d": {"electrons_per_atom": 9.8, "centre_eV": -2.43, "lower_mark_eV": -4.1, "upper_mark_eV": -1.1}}, "states_at_the_fermi_level_per_eV_per_atom": 0.31, "mean_states_per_eV_per_atom_in_ranges_from_the_fermi_level": {"−1.5 to 0 eV": 1.54, "−0.3 to 0 eV": 0.33, "0 to 0.3 eV": 0.28, "0 to 1.5 eV": 0.25}, "shares_at_the_fermi_level_percent": {"Cu 3d": 28, "Pd 4d": 23, "the rest": 49}, "states_at_the_fermi_level_per_eV_per_atom_of_its_element": {"Pd 4d": 0.21, "Cu 3d": 0.13}}, "structure": {"cell": {"a": 8.019, "b": 3.786, "c": 5.195, "beta": 104.9}, "sites": [["Pd", "4i", 0.3396, 0, 0.1765], ["Cu", "2a", 0, 0, 0], ["Cu", "2c", 0, 0, 0.5], ["Cu", "4i", 0.3302, 0, 0.6637]], "relaxed_in": "r²SCAN", "starting_structure": "a calculated one from the Alexandria database"}, "ground_state": {"method": "r²SCAN", "program": "our DFT code", "energy_above_hull_meV_per_atom": 6, "magnetic_order": "none"}, "notes_on_the_results": {"notes": ["Within 1.5 eV of the Fermi level the density of states, per eV and atom and averaged over about 0.1 eV, is highest (2.65) at the lower end of that range. Within 1.5 eV of the Fermi level it is lowest (0.21) at +1.30 eV.", "The rest of the states lies in shells that aren't named, such as most elements' outer s, or in no orbital, as between the atoms. At the Fermi level it is so large that the named shells are a poor description. Most metals' empty p shells aren't projected on, so their neighbours' counts and shares take in part of that weight."]}, "run_times": {"this_property": ["Our DFT code, r²SCAN single point with density of states (6 atoms, 700 k-points, 4,693-point k-mesh for the density of states): 26 s on 16 vCPUs (AMD EPYC)."]}}